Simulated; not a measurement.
{"formula": "C24H20Cd2Cl2N12O2", "space_group": "P-1", "property": "band gap under pressure", "method": {"name": "r²SCAN+rVV10, from cells of slightly less and more volume with the shape and atoms relaxed, at 0 K", "program": "dft", "known_error": "In our tests of r²SCAN on nine mostly stiff crystals without moments, the gap's dE/d ln V was on average 1.0 eV from the measured one and its dE/dP 7 meV per GPa, though a soft crystal's error per GPa can be many times that."}, "notes": ["Its molecules, chains or layers are only weakly bound to one another, so the modulus, and any slope per GPa, is rough.", "The remaining notes are on the crystal's structure and ground state.", "r²SCAN makes azides too stable beside N₂. So an azide can seem stable though the real one would release energy by giving off N₂.", "The gap in r²SCAN+rVV10 is typically 20 to 30% too narrow, by our tests."], "caution": "Some of these results are doubtful; see the notes after them.", "structure": {"cell": {"a": 8.374, "b": 8.819, "c": 9.984, "alpha": 72.62, "beta": 87.12, "gamma": 82.94}, "sites": [["Cd", "2i", 0.1393, 0.3292, 0.0917], ["C", "2i", 0.0555, 0.9685, 0.8786], ["C", "2i", 0.1062, 0.731, 0.6359], ["C", "2i", 0.1021, 0.926, 0.7481], ["C", "2i", 0.1415, 0.0538, 0.9439], ["C", "2i", 0.1794, 0.0248, 0.6348], ["C", "2i", 0.1929, 0.8181, 0.5228], ["C", "2i", 0.2264, 0.9688, 0.521], ["C", "2i", 0.296, 0.1194, 0.8951], ["C", "2i", 0.4208, 0.0384, 0.8376], ["C", "2i", 0.4277, 0.7407, 0.1886], ["C", "2i", 0.4389, 0.8905, 0.2036], ["C", "2i", 0.4447, 0.3291, 0.8748], ["O", "2i", 0.3423, 0.4299, 0.5203], ["N", "2i", 0.0412, 0.6758, 0.2884], ["N", "2i", 0.0499, 0.6286, 0.1918], ["N", "2i", 0.0588, 0.5845, 0.0891], ["N", "2i", 0.061, 0.7839, 0.7455], ["N", "2i", 0.0817, 0.0824, 0.0614], ["N", "2i", 0.3109, 0.2597, 0.9177], ["H", "2i", 0.0725, 0.6155, 0.6378], ["H", "2i", 0.2008, 0.1436, 0.6342], ["H", "2i", 0.2273, 0.7669, 0.4384], ["H", "2i", 0.2877, 0.0451, 0.4328], ["H", "2i", 0.3337, 0.3954, 0.4374], ["H", "2i", 0.3225, 0.6788, 0.2238], ["H", "2i", 0.3391, 0.9539, 0.2453], ["H", "2i", 0.4117, 0.9211, 0.8272], ["H", "2i", 0.4533, 0.3967, 0.5466], ["H", "2i", 0.4504, 0.4442, 0.8919], ["Cl", "2i", 0.3752, 0.2988, 0.2481]], "relaxed_in": "r²SCAN+rVV10", "starting_structure": "a measured one from the Crystallography Open Database"}, "values": {"gap_slope_with_pressure_meV_per_GPa": -41.5, "gap_slope_with_log_volume_eV": 0.4, "least_direct_gap_slope_with_log_volume_eV": 0.33, "hydrostatic_bulk_modulus_GPa": 9.6}, "ground_state": {"method": "r²SCAN+rVV10", "program": "dft", "energy_above_hull_meV_per_atom": 258, "band_gap_eV": 1.98, "magnetic_order": "none"}, "notes_on_the_results": {"notes": ["With 2% less and more volume (steps of 0.02 in ln V), and the shape and atoms relaxed, the pressure changes by +0.21 and −0.17 GPa, which is a bulk modulus of 9.6 GPa. Each 1% of volume changes a by 0.50%, b by 0.11% and c by 0.37%, and the angles too.", "The r²SCAN+rVV10 gap changes by −7 meV when squeezed and by +9 meV when stretched, so dE/d ln V is 0.40 eV and dE/dP is −41.5 meV per GPa.", "The least direct gap changes by −7 meV when squeezed and by +6 meV when stretched, so its dE/d ln V is 0.33 eV and its dE/dP is −34.8 meV per GPa.", "A slope of under 1 eV in the volume is within the method's error, so even its sign is unsure.", "The remaining notes are on the crystal's structure and ground state.", "Its volume ends 7% smaller than in the measured structure from which it began. The calculation leaves out thermal and zero-point expansion."]}, "run_times": {"this_property": ["r²SCAN+rVV10 relaxation in a fixed cell, 11 runs (62 atoms, 72 k-points): from 46 s (3 steps) to 2.9 min (11 steps) on 16 vCPUs, summing to 22 min.", "r²SCAN+rVV10 single point with band energies, 3 runs (62 atoms, 18 k-points, bands at 66 k-points): 21 to 35 s each on 16 vCPUs (AMD EPYC), summing to 90 s.", "Together these used 6.4 vCPU-hours."]}}